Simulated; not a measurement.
{"formula": "InIrSe3", "space_group": "P3", "property": "Bader charges", "method": {"name": "r²SCAN, with Bader's analysis of the density", "program": "our DFT code", "known_error": "In our tests on over 100 crystals, our DFT code's and VASP's mean charges of an element differed by 0.01 e in the median, and by about 0.3 e at most, in perchlorates, where our DFT code's match a calculation with all the electrons."}, "notes": ["Sites are numbered by element in the order of the structure's list, and are given only where an element's atoms differ by 0.05 e or more.", "A Bader charge is not an oxidation state: in a salt it's usually smaller, and in an alloy it also counts how the atoms share the space.", "Our own script averages the atoms' charges, and gives any maximum of the density on a bond between two like atoms of a non-metal or metalloid to those atoms.", "The values leave out spin–orbit coupling."], "caution": "The crystal's structure or ground state is in some doubt; see the notes after the results.", "structure": {"cell": {"a": 6.663, "c": 6.213}, "sites": [["In", "1a", 0, 0, 0], ["In", "1b", "1/3", "2/3", 0.4931], ["Ir", "1a", 0, 0, 0.4503], ["Ir", "1c", "2/3", "1/3", 0.4937], ["Se", "3d", 0.3159, 0.2912, 0.6884], ["Se", "3d", 0.3597, 0.0226, 0.262]], "relaxed_in": "r²SCAN", "starting_structure": "a calculated one from the Alexandria database"}, "values": {"mean_charges_e": {"In": 1.19, "Ir": 0.23, "Se": -0.47}, "charges_of_unlike_sites_e": {"Ir1": 0.16, "Ir2": 0.3}, "mean_basin_volumes_Å3": {"In": 17.5, "Ir": 17.8, "Se": 28.0}}, "ground_state": {"method": "r²SCAN", "program": "our DFT code", "energy_above_hull_meV_per_atom": 81, "magnetic_order": "none"}, "notes_on_the_results": {"notes": ["The remaining notes are on the crystal's structure and ground state.", "In r²SCAN, a gap as narrow as this crystal's is often half the real one, or less."]}, "run_times": {"this_property": ["Our DFT code, r²SCAN single point with Bader charges (10 atoms, 180 k-points): 47 s on 4 vCPUs (Intel Xeon)."]}}